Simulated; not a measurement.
{"film": "amorphous La₂Hf₂O₇", "guest": "In", "method": "Plane-wave PAW DFT in our DFT code, at Γ, in fixed periodic cells with one added atom of the guest. Many starts were proposed by a learned potential, and r²SCAN found every structure here, with a cutoff of 330 eV, coarse grids and a held total spin. Energies are single points at those structures, with a free spin and the program's search for lower electronic states, in r²SCAN, r²SCAN+rVV10 and PBEsol at 570 eV, and in HSE06 and DD-PBE0 at 510 eV. (The cutoffs are smooth, and the program's warnings quote their upper ends, 10% higher.) Another method may prefer another site, spin or path than r²SCAN's. DD-PBE0 is PBE0 with 1/ε∞ of exact exchange, here 0.24. A full shell with a wide gap was tested for a magnetic state only in r²SCAN. There is no spin–orbit coupling, and no thermal or zero-point term. A cell's highest filled and lowest empty Kohn–Sham levels are given where they lie at the guest, shifted for its images, which can put them outside the gap.", "cells": "The film is modelled by 6 periodic cells, with no surface, which were chosen from 8 for a low energy and a wide gap. First the learned potential PET-MAD-S 1.6 quenched them from the melt at a median rate of about 80 K/ps, with springs to keep hot anions from pairing. r²SCAN, in an earlier build of our DFT code, then aged each by keeping whichever of over 100 local disturbances lowered it, and r²SCAN+rVV10 relaxed it to zero stress. This record uses 2 of them.", "check_against_measurements": "We found no measured energy of solution or charge level to check these against. Ten ions' bonds in silica, two silicate glasses and As₂Se₃ were a mean of 3.7% from those in X-ray absorption, and mostly too long, which missed our mark of 3%. The measured ions have compensating charges nearby, which these lack, and six are in a glass of another composition.", "known_errors": "Cells scatter by a median 0.14 eV, and in 10 trials another seed's first search moved the stablest energy by a mean of 0.15 eV (each about 6% of a typical one), and at worst by 0.65 eV. In cells four times as large, 9 energies at charge +1 moved by a mean of 0.02 eV (about 1%), 16 at +2 by 0.10 eV (2%), and 10 at higher charges by 0.25 eV (5%), and at worst by 0.53 eV. About a tenth of charged sites have a potential that is centred away from the guest, and can be further off. VASP's r²SCAN, at the same structures, differed from 21 energies of solution by a mean of 0.04 eV (1.5%). A search twice as hard found a site over 0.1 eV lower for 16 of 81 charges, and ended that much higher for 3. Real films have rarer and deeper sites, and other defects, than a few small cells do, and their density may differ.", "film_alone": {"atoms_in_a_cell": {"Hf": 20, "La": 20, "O": 70}, "density_g_per_cm3": 7.73, "r²SCAN_permittivity_at_Γ_as_a_median_of_three_cells": {"static": 21.91, "optical": 4.13}, "gap_at_Γ_eV": {"r²SCAN": 4.1, "r²SCAN+rVV10": 4.03, "PBEsol": 3.6, "HSE06": 5.19, "DD-PBE0": 5.84}}, "definitions": "An energy of solution is that of moving one atom from its own crystal (tetragonal In, relaxed in each semilocal method on a dense mesh), or from the vacuum, to the lowest site found in a cell. Any electrons go to or from the middle of that method's gap. A real contact sets another Fermi level, and each eV higher adds the charge × 1 eV, so a negative energy needn't mean that the metal dissolves. A charge is the whole cell's, and needn't be the guest's oxidation state. Its images are corrected by Kumagai and Oba's scheme. Charges from 0 to +3 were tried. A learned potential relaxed over 100 starts in a cell, in its voids and its bonds, and at each charge r²SCAN relaxed the lowest few and some others. In cell 1 r²SCAN also started from low sites found there for Ni and Ir. In cell 2 r²SCAN also started from low sites found there for Mo and Ru. The guest replaces no atom, so a slow reaction with the film could end lower. A charge has values only if r²SCAN leaves no loose electron, hole or spin in the film in at least half of the cells, though the film's own bonds may take up or give a pair of electrons. A level under 0 or over the gap lies in a band. Two of the film's atoms count as bonded up to 0.33 Å over their covalent radii's sum, unless both are Si, Ge, B or P and they share two or more N, O or C neighbours. A bond is listed as broken or made only if their distance also changes by over 0.5 Å, and a metal's contacts with metals, Si or Ge aren't listed.", "stablest_charge_at_mid-gap": {"r²SCAN": "+3", "r²SCAN+rVV10": "+3", "PBEsol": "+3", "HSE06": "+3", "DD-PBE0": "+3"}, "its_mean_energy_of_solution_eV": {"from_its_crystal": {"r²SCAN": 0.61, "r²SCAN+rVV10": 0.28, "PBEsol": 0.61}, "from_the_free_atom": {"r²SCAN": -1.79, "r²SCAN+rVV10": -2.36, "PBEsol": -2.11, "HSE06": -2.04, "DD-PBE0": -2.06}}, "references'_moments_μB": {"the_free_atom": 1.0}, "mean_charge_levels_over_the_valence_edge_eV": {"r²SCAN": {"+3/+1": 2.2, "+1/0": 3.51}, "r²SCAN+rVV10": {"+3/+1": 2.18, "+1/0": 3.49}, "PBEsol": {"+3/+1": 1.92, "+1/0": 3.16}, "HSE06": {"+3/+1": 2.98, "+1/0": 4.27}, "DD-PBE0": {"+3/+1": 3.31, "+1/0": 4.61}}, "methods_agree_on": {"the_stablest_charge": true, "the_sign_from_its_crystal": true, "the_sign_from_the_free_atom": true}, "by_charge": {"+1": {"mean_from_its_crystal_eV": {"r²SCAN": 0.91, "r²SCAN+rVV10": 0.62, "PBEsol": 0.86}, "mean_from_the_free_atom_eV": {"r²SCAN": -1.49, "r²SCAN+rVV10": -2.03, "PBEsol": -1.87, "HSE06": -1.26, "DD-PBE0": -1.29}, "r²SCAN_lowest_sites": {"cell 1": {"from_its_crystal_eV": 0.55, "charge_correction_in_that_eV": 0.05, "film's_bonds_changed": {"broken": {"Hf–O": 1, "La–O": 8}, "made": {"Hf–O": 1, "La–O": 6}}, "neighbours_Å": "O 2.24, O 2.39, O 2.40, La 3.26", "guest's_Bader_charge_e": 0.76, "cell's_moment_μB": 0, "highest_filled_level": {"over_the_film's_valence_edge_eV": 1.19, "share_on_the_guest": 0.44}, "atoms_within_3.6_Å_of_the_guest_xyz": "O 0.52 1.97 -0.92; O -1.68 1.37 1.01; O -1.85 0.23 -1.51; O 1.25 0.83 2.24; O -2.10 -1.70 0.85; O 2.91 0.31 -0.32; Hf -3.03 -0.11 0.02; La 0.66 -3.00 -1.07; Hf 2.83 -0.23 1.65; La 0.69 2.97 1.41; Hf 2.49 1.95 -1.47; La -0.86 1.64 -3.03"}, "cell 2": {"charge_correction_in_that_eV": -0.01, "film's_bonds_changed": {"broken": {"Hf–O": 2, "La–O": 16}, "made": {"Hf–O": 1, "La–O": 17}}, "neighbours_Å": "O 2.16, O 2.17, O 2.36, Hf 3.10, La 3.28", "guest's_Bader_charge_e": 0.8, "cell's_moment_μB": 0, "highest_filled_level": {"over_the_film's_valence_edge_eV": 1.6, "share_on_the_guest": 0.34}}}}, "+2": {"mean_from_its_crystal_eV": {"r²SCAN": 1.08, "r²SCAN+rVV10": 0.76, "PBEsol": 1.2}, "mean_from_the_free_atom_eV": {"r²SCAN": -1.32, "r²SCAN+rVV10": -1.88, "PBEsol": -1.52, "HSE06": -1.22, "DD-PBE0": -1.25}, "r²SCAN_lowest_sites": {"cell 1": {"from_its_crystal_eV": 0.9, "charge_correction_in_that_eV": 0.25, "film's_bonds_changed": {"broken": {"Hf–O": 1, "La–O": 8}, "made": {"Hf–O": 1, "La–O": 6}}, "neighbours_Å": "O 2.14, O 2.23, O 2.26, O 2.28, La 3.43", "guest's_Bader_charge_e": 1.31, "cell's_moment_μB": 1.0, "guest's_Hirshfeld_moment_μB": 0.44, "highest_filled_level": {"over_the_film's_valence_edge_eV": 1.09, "share_on_the_guest": 0.41}, "lowest_empty_level": {"over_the_film's_valence_edge_eV": 2.34, "share_on_the_guest": 0.42}}, "cell 2": {"charge_correction_in_that_eV": 0.13, "film's_bonds_changed": {"broken": {"Hf–O": 2, "La–O": 16}, "made": {"Hf–O": 1, "La–O": 18}}, "guest's_Bader_charge_e": 1.27, "cell's_moment_μB": 1.0, "guest's_Hirshfeld_moment_μB": 0.34, "highest_filled_level": {"over_the_film's_valence_edge_eV": 1.51, "share_on_the_guest": 0.34}, "lowest_empty_level": {"over_the_film's_valence_edge_eV": 2.54, "share_on_the_guest": 0.33}}}}, "+3": {"mean_from_its_crystal_eV": {"r²SCAN": 0.61, "r²SCAN+rVV10": 0.28, "PBEsol": 0.61}, "mean_from_the_free_atom_eV": {"r²SCAN": -1.79, "r²SCAN+rVV10": -2.36, "PBEsol": -2.11, "HSE06": -2.04, "DD-PBE0": -2.06}, "r²SCAN_lowest_sites": {"cell 1": {"from_its_crystal_eV": 0.53, "charge_correction_in_that_eV": 0.54, "film's_bonds_changed": {"broken": {"Hf–O": 1, "La–O": 4}, "made": {"La–O": 5}}, "guest's_Bader_charge_e": 1.87, "cell's_moment_μB": 0}, "cell 2": {"charge_correction_in_that_eV": 0.55, "film's_bonds_changed": {"broken": {"Hf–O": 1, "La–O": 8}, "made": {"Hf–O": 3, "La–O": 8}}, "neighbours_Å": "O 2.08, O 2.12, O 2.14, O 2.17, O 2.21", "guest's_Bader_charge_e": 1.87, "cell's_moment_μB": 0, "atoms_within_3.6_Å_of_the_guest_xyz": "O -1.74 -0.33 -1.09; O 1.13 -1.58 -0.86; O 1.13 1.71 -0.63; O -0.59 1.22 1.69; O -0.23 -1.67 1.43; La -2.93 0.54 1.07; La 2.41 -0.01 -2.13; O -2.18 2.24 -0.76; Hf 0.59 -3.18 0.36; La 0.61 -0.17 3.27; O 0.49 0.79 -3.38; O 2.74 -0.61 2.21"}}}}, "doubts": ["Some of these results are doubtful; see the notes after them."], "notes_on_the_results": {"doubts": ["At charge +3 in cell 2, the film ends 0.08 eV lower in r²SCAN once the guest is taken out again, and that gain isn't counted."]}, "run_times": ["the guest's starting places, by geometry alone, 2 runs: 9 s each on 4 vCPUs (AMD EPYC 9755).", "relaxations with a learned potential, and not DFT, 16 runs (111 atoms): 4 to 18 s each on one shared H100.", "relaxations at each charge, in r²SCAN at the searches' cutoff, in our DFT code, 2 runs (111 atoms): 98 to 111 s each on one H100.", "relaxations at each charge, in r²SCAN at the searches' cutoff, in our DFT code, 9 runs (111 atoms): 432 to 1,986 s each on 4 vCPUs (AMD EPYC 9755).", "single points in r²SCAN, then r²SCAN+rVV10, then PBEsol, with the search for lower states, in our DFT code, 10 runs (110 to 111 atoms): 206 to 815 s each on 8 vCPUs (AMD EPYC 9755, Intel Xeon).", "single points in HSE06, then DD-PBE0, with the search for lower states, in our DFT code, 10 runs (110 to 111 atoms): 18 to 56 s each on one H100.", "relaxations of the film with the guest taken out, in r²SCAN at the searches' cutoff, in our DFT code, 6 runs (110 atoms): 393 to 1,010 s each on 4 vCPUs (AMD EPYC 9755).", "single points in r²SCAN, with the search for lower states, in our DFT code, 6 runs (110 atoms): 234 to 773 s each on 8 vCPUs (AMD EPYC 9755).", "the free atom in r²SCAN, in our DFT code (1 atoms): 252 s on 8 vCPUs (AMD EPYC).", "the free atom in r²SCAN+rVV10, in our DFT code (1 atoms): 210 s on 8 vCPUs (AMD EPYC).", "the free atom in PBEsol, in our DFT code (1 atoms): 164 s on 8 vCPUs (AMD EPYC).", "the free atom in HSE06, in our DFT code (1 atoms): 143 s on 8 vCPUs (AMD EPYC).", "the free atom in DD-PBE0, in our DFT code (1 atoms): 154 s on 8 vCPUs (AMD EPYC).", "the guest's own crystal, relaxed in r²SCAN, in our DFT code (1 atoms): 46 s on 8 vCPUs (AMD EPYC).", "the guest's own crystal, relaxed in r²SCAN+rVV10, in our DFT code (1 atoms): 32 s on 8 vCPUs (AMD EPYC).", "the guest's own crystal, relaxed in PBEsol, in our DFT code (1 atoms): 26 s on 8 vCPUs (AMD EPYC)."]}